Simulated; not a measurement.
{"formula": "AgNiS2", "space_group": "R-3m", "property": "Bader charges", "method": {"name": "r²SCAN, with Bader's analysis of the density", "program": "our DFT code", "known_error": "In our tests on over 100 crystals, our DFT code's and VASP's mean charges of an element differed by 0.01 e in the median, and by about 0.3 e at most, in perchlorates, where our DFT code's match a calculation with all the electrons."}, "notes": ["A Bader charge is not an oxidation state: in a salt it's usually smaller, and in an alloy it also counts how the atoms share the space.", "Our own script averages the atoms' charges, and gives any maximum of the density on a bond between two like atoms of a non-metal or metalloid to those atoms.", "Electrons between the atoms, as in an electride, count as an atom's unless the density has a maximum there.", "The remaining notes are on the crystal's structure and ground state.", "Without a U, r²SCAN can turn an insulating sulfide or selenide with moments into a metal, as r²SCAN did GaV₄S₈ in our tests, though most such metals had no gap in HSE06 either.", "r²SCAN can give a metal moments that are too large, or that the real one lacks, and can choose the wrong order."], "caution": "The crystal's structure or ground state is in some doubt; see the notes after the results.", "values": {"mean_charges_e": {"Ag": 0.31, "Ni": 0.8, "S": -0.55}, "mean_basin_volumes_Å3": {"Ag": 22.8, "Ni": 9.3, "S": 19.5}}, "structure": {"cell": {"a": 3.388, "c": 21.485}, "sites": [["Ag", "3a", 0, 0, 0], ["Ni", "3b", 0, 0, 0.5], ["S", "6c", 0, 0, 0.1104]], "relaxed_in": "r²SCAN", "starting_structure": "a calculated one from the Alexandria database"}, "ground_state": {"method": "r²SCAN", "program": "our DFT code", "energy_above_hull_meV_per_atom": 43, "magnetic_order": "antiferromagnetic"}, "notes_on_the_results": {"notes": ["The remaining notes are on the crystal's structure and ground state.", "The Ni ions lie on a symmetry axis and, by a rough count from the net moment, may have their d level partly filled, and no run started from a Jahn–Teller distortion that alternates from ion to ion. So r²SCAN could have missed a gap that needs such a distortion, or an order of the orbitals or charges."]}, "run_times": {"this_property": ["Our DFT code, r²SCAN single point with Bader charges (8 atoms, 1,600 k-points, spin-polarised): 41 s on 16 vCPUs (Intel Xeon)."]}}